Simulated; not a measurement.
{"capacitor": "A film of polar (Pca2₁) ZrO₂ (111), 6 cation planes thick, at the polar bulk's lattice, between W-ended WN(0001) electrodes", "model": "It's a periodic stack at 0 K, which starts as one domain with abrupt, coherent interfaces, though the search may move their outermost anions. One slab of the electrode joins the film's top to the next image's bottom, which shorts the capacitor. The cell's area is 45.7 Å², each plane has 4 of the film's cations, and the electrodes are strained onto it. Unless a change is named, the film starts stoichiometric, with each face ending in a whole plane of O, one for each outermost cation. Its polar axis is at about 55° to its normal. Polarisation is counted from the cubic fluorite's, with every O kept between its two planes of cations.", "method": "Plane-wave PAW DFT in VASP 6.6.1 at 520 eV, with 4 irreducible k-points, Gaussian smearing of 0.15 eV and no spin. For each face the learned potential PET-MAD proposed structures, from a basin-hopping search of the registry and the outermost atoms' places, at one orientation of the electrode. Where it found several low ones, they were ranked by three DFT steps each, in a film of 4 cation planes whose middle was held as in the bulk. The whole stack's atoms and its third cell vector were then relaxed in r²SCAN+rVV10, with PET-MAD proposing the steps. Every other method is a single point on that structure. A barrier is the distance from the Fermi level to the film's band edge, extrapolated to its outermost cations along the straight line of the electrostatic potential at its middle's atoms, whose slope is the field. In a polar (001) fluorite that line is fitted with a tail from each face, which falls to 31% a plane, so its field is the one that the middle would have without the faces' distortions. r²SCAN+rVV10's edges are those of a crystal that repeats the film's middle, on a Γ-centred mesh and without spin–orbit coupling. Each other method's edges are those, moved by its difference from r²SCAN+rVV10 in the bulk. r²SCAN+rVV10, PBEsol, LDA and RPBE, whose gaps are too small, are each self-consistent in the whole stack, as is TASK, whose gap is wider. The values with HSE06's edges keep r²SCAN+rVV10's potential and Fermi level in the stack. The polarisation is the Berry phase of the crystal that repeats the middle, and the displacement field adds the electrons' response to the film's field, by PBEsol's optical permittivity. A layer's offset is null where it lacks a fifth or more of the bulk's anions. A contact is a pair within 1.2 times the sum of its covalent radii, and isn't a bond where anions lie between two metals.", "known_errors": "These ideal interfaces miss our marks against measured ones, which are rough, oxidised and full of defects. Our 52 barriers with HSE06's edges are a mean of 0.6 eV (28%) off, counting three that we couldn't calculate as wholly wrong, and their changes between electrodes 0.47 eV (94%), with 71% of signs right. In GaN the Fermi level always came out too near the valence band, by up to 1.2 eV. In our own tests, HSE06 in the whole stack differed from its edges alone by a mean of 0.15 eV, and by up to 0.7 (25%). An electrode twice as thick moved two stacks' barriers by up to 0.07 eV (3%), and Quantum ESPRESSO matched VASP's PBEsol barriers to a mean of 0.01 eV (under 1%). The barriers' changes on switching also miss our mark. Eight are a mean of 0.7 eV (130%) from measured ones, which is worse than guessing no change. SrRuO₃'s screening length on BaTiO₃ is 2.1 and 3.4 times two measured ones. An electrode twice as thick moved two stacks' changes by 0.05 eV (14 and 10%). Faces of nearly the same energy can have very different barriers, and the search can miss a lower one. Between HfO₂, Hf₀.₅Zr₀.₅O₂ and ZrO₂ on one electrode, beyond the usual shift between those films, 30% of the barriers differed by over 0.25 eV (14% of their mean), and the worst by 2.5 eV, which can reverse the change on switching. So such a difference may come from the face that was found, and not from the film or electrode.", "numerical_checks": "The relaxation took 7 DFT points, and left a largest force of 0.017 eV/Å. A single point with spin ended with moments of up to 0.31 µB, on W, and an energy 0.027 eV a cell lower. A finer k-mesh moves PBEsol's barriers by up to 0.017 eV (0.4% of its gap), and the voltage across the film from 0.543 to 0.529 V (by 3%). Spin moves r²SCAN+rVV10's barriers by up to 0.039 eV (0.9% of its gap), and the voltage across the film from 0.612 to 0.573 V (by 6%).", "the_film's_bulk": {"lattice": "stress-free", "atoms_in_its_cell": 12, "that_cell's_r²SCAN+rVV10_edges_A": [5.269, 5.059, 5.081], "angles_deg": [90.0, 90.0, 90.0], "gaps_eV": {"r²SCAN+rVV10": 4.39, "PBEsol": 3.83, "LDA": 3.79, "RPBE": 3.93, "TASK": 5.1, "HSE06": 5.53}, "the_polar_phase's_r²SCAN+rVV10_polarisation_across_the_film_uC_per_cm2": 31.7, "its_PBEsol_optical_permittivity": 5.53}, "the_electrodes": {"crystal": "NiAs-type WN", "face": "W-ended WN(0001)", "r²SCAN+rVV10_bulk_a_b_c_A": [2.826, 2.826, 5.783], "principal_strains_to_fit_the_film_percent": [-1.6, -4.1], "atomic_planes": 9, "atoms_in_its_first_plane": {"W": 7}}, "on_switching": {"about": "The downward state is the upward one inverted. Each polarity has its own lowest interfaces, so these include any change in their bonding or registry, which a real electrode may not follow. The effective screening length is ε₀ times the barrier's change over the displacement field's, and is negative where that bonding outweighs the imperfect screening.", "either_electrode": {"electron_barrier_with_the_polarisation_pointing_away_less_towards_it_eV": {"r²SCAN+rVV10": -0.61, "PBEsol": -0.54, "LDA": -0.54, "RPBE": -0.55, "TASK": -0.66, "the_methods_agree_in_sign": "yes", "PBEsol_on_a_finer_k-mesh": -0.53, "r²SCAN+rVV10_with_spin": -0.57}, "r²SCAN+rVV10_effective_screening_length_A": -0.064}}, "polarised_upwards": {"outcome": "It stays polar, with 126% of the bulk's polarisation across its middle.", "between_the_outermost_cation_planes_A": 14.81, "barriers_at_the_bottom_and_top_eV": {"HSE06's edges on r²SCAN+rVV10's line-up": {"for_electrons": [1.61, 2.22], "for_holes": [3.9, 3.29]}, "r²SCAN+rVV10": {"for_electrons": [1.2, 1.81], "for_holes": [3.17, 2.56]}, "PBEsol": {"for_electrons": [0.99, 1.54], "for_holes": [2.82, 2.27]}, "LDA": {"for_electrons": [0.96, 1.5], "for_holes": [2.81, 2.27]}, "RPBE": {"for_electrons": [1.05, 1.6], "for_holes": [2.86, 2.31]}, "TASK": {"for_electrons": [1.51, 2.17], "for_holes": [3.57, 2.91]}, "PBEsol_on_a_finer_k-mesh": {"for_electrons": [1.01, 1.54], "for_holes": [2.8, 2.27]}, "r²SCAN+rVV10_with_spin": {"for_electrons": [1.2, 1.78], "for_holes": [3.17, 2.6]}}, "upward_field_in_the_film_MV_per_cm": {"r²SCAN+rVV10": 4.1, "PBEsol": 3.7, "LDA": 3.7, "RPBE": 3.7, "TASK": 4.5}, "r²SCAN+rVV10_in_the_middle": {"upward_polarisation_of_its_structure_at_no_field_uC_per_cm2": 40.0, "upward_displacement_field_uC_per_cm2": 42.1, "strain_across_the_film_percent": -0.2}, "r²SCAN+rVV10_cation_planes_from_the_bottom": {"height_A": [0.0, 2.99, 5.95, 8.9, 11.86, 14.81], "cations'_offset_above_their_layer's_anions_A": [0.2, 0.21, 0.2, 0.2, 0.2, 0.23], "that_offset_in_the_bulk_A": [0.17, 0.17, 0.17, 0.17, 0.17, 0.17], "states_at_the_Fermi_level_per_eV_and_cation": [0.039, 0.002, 0.00013, 0.00037, 0.0057, 0.13], "nearest_phase_of_each_layer": [null, "polar upwards", "polar upwards", "polar upwards", "polar upwards", "polar upwards, but distorted"], "cations'_mean_Bader_charge_e": [2.52, 2.68, 2.68, 2.68, 2.68, 2.41]}, "r²SCAN+rVV10_interfaces": {"bottom": {"outermost_cations_to_the_electrode's_first_plane_A": 2.86, "that_plane's_buckling_A": 0.24, "outermost_non-metals'_heights_beyond_those_cations_A": {"O": [0.67, 0.76, 0.86, 1.24]}, "contacts_from_the_film_to_the_electrode": [{"pair": "O–W", "per_nm2": 15.3, "shortest_and_mean_A": [1.98, 2.18]}, {"pair": "Zr–W", "per_nm2": 32.8, "shortest_and_mean_A": [3.0, 3.42]}], "Bader_charge_of_the_electrode's_nearer_half_e_per_nm2": 2.45, "outermost_non-metals'_mean_Bader_charges_e": {"O": -1.28}, "search": "PET-MAD relaxed 192 structures, and DFT tried 4. In J/m² over the chosen one they had 0.00, 0.30, 0.23, 0.05 in r²SCAN+rVV10, roughly, and 0.00, 0.14, 0.18, 0.18 on PET-MAD."}, "top": {"outermost_cations_to_the_electrode's_first_plane_A": 2.79, "that_plane's_buckling_A": 0.18, "outermost_non-metals'_heights_beyond_those_cations_A": {"O": [-0.5, 0.64, 0.7, 1.21]}, "contacts_from_the_film_to_the_electrode": [{"pair": "O–W", "per_nm2": 10.9, "shortest_and_mean_A": [2.02, 2.15]}, {"pair": "Zr–W", "per_nm2": 32.8, "shortest_and_mean_A": [2.9, 3.37]}], "Bader_charge_of_the_electrode's_nearer_half_e_per_nm2": 0.15, "outermost_non-metals'_mean_Bader_charges_e": {"O": -1.3}, "search": "PET-MAD relaxed 192 structures, and DFT tried 4. In J/m² over the chosen one they had 0.11, 0.17, 0.00, 0.22 in r²SCAN+rVV10, roughly, and -0.03, -0.01, 0.00, 0.01 on PET-MAD."}}, "r²SCAN+rVV10_structure": {"formula": "O48Zr24W35N28", "cell_A": [[-3.504, 6.256, 0.0], [-7.305, 0.0, 0.0], [-1.155, 2.862, 32.252]], "only_these_atoms_are_printed": "those from 0.7 Å inside the outermost cations' planes to 3.7 Å outside", "atoms_x_y_z_A": "W -6.51 0.04 -3.00; W -5.94 2.62 -2.94; W -3.99 0.92 -2.90; W -7.98 4.42 -2.84; W -1.31 1.75 -2.79; W -5.41 5.36 -2.76; W -3.33 3.65 -2.76; O -5.58 1.11 -1.24; O -7.88 4.43 -0.86; O -1.11 1.54 -0.76; O -3.33 4.11 -0.67; O -5.47 5.30 -0.53; Zr -3.53 6.16 -0.11; Zr -5.22 3.18 -0.05; Zr -7.29 6.21 -0.05; Zr -9.01 3.17 0.21; O -3.63 1.95 0.56; O -5.00 5.62 14.21; O -8.61 3.62 14.30; Zr -3.24 4.26 14.66; Zr -6.81 4.48 14.81; Zr -1.11 1.39 14.84; Zr -4.88 1.45 14.92; O -2.97 2.09 15.45; O -5.05 3.54 15.51; O -10.26 6.17 16.02; W -2.99 1.97 17.48; W -5.09 3.70 17.51; W -7.10 5.53 17.58; W -9.75 4.72 17.64; W -0.95 0.15 17.65; W -7.73 2.91 17.66; W -5.71 1.04 17.67"}}, "run_times": ["r²SCAN+rVV10 relaxation of the film's bulk crystal in VASP (12 atoms): 715 s on 32 vCPUs (AMD EPYC).", "r²SCAN+rVV10, PBEsol, LDA, RPBE, TASK band edges of the film's bulk crystal in VASP (12 atoms): 106 s on 32 vCPUs (AMD EPYC).", "HSE06 band edges of the film's bulk crystal in VASP (12 atoms): 2,530 s on 32 vCPUs (AMD EPYC).", "r²SCAN+rVV10 Berry phases and PBEsol optical permittivity of the film's bulk crystal in VASP (12 atoms): 964 s on 32 vCPUs (AMD EPYC).", "r²SCAN+rVV10 relaxation of an electrode's bulk crystal in VASP (4 atoms): 289 s on 16 vCPUs (Intel Xeon).", "search for an interface's structure with the learned potential PET-MAD, 2 runs (99 atoms): 605 to 609 s each on 32 vCPUs (AMD EPYC).", "first relaxation of a capacitor with the learned potential PET-MAD, 8 runs (111 to 135 atoms): 12 to 22 s each on 8 vCPUs (AMD EPYC).", "r²SCAN+rVV10 relaxation of a capacitor in VASP, with steps from PET-MAD, 8 runs (111 to 135 atoms): 1,467 to 3,183 s each on 32 vCPUs (AMD EPYC).", "r²SCAN+rVV10 single point of a capacitor in VASP, with Bader charges by critic2 (135 atoms): 1,159 s on 32 vCPUs (AMD EPYC).", "PBEsol, LDA, RPBE single points of a capacitor in VASP (135 atoms): 1,127 s on 32 vCPUs (AMD EPYC).", "PBEsol single point of a capacitor in VASP (135 atoms): 876 s on 32 vCPUs (Intel Xeon).", "r²SCAN+rVV10 single point of a capacitor with spin in VASP (135 atoms): 2,763 s on 32 vCPUs (Intel Xeon).", "TASK single point of a capacitor in VASP (135 atoms): 949 s on 32 vCPUs (AMD EPYC).", "r²SCAN+rVV10 band edges and Berry phase of a crystal that repeats the film's middle in VASP (12 atoms): 124 s on 32 vCPUs (AMD EPYC)."]}